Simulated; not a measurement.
{"material": "amorphous Ni₆₆B₁₅P₁₁Si₈", "nominal_atomic_percent": {"B": 15.0, "Ni": 66.0, "P": 11.0, "Si": 8.0}, "how_its_cells_were_made": "The learned potential PET-MAD-S 1.6 cooled 6 melts of about 100 atoms (starting temperature 2400 to 2700 K) at 67 to 73 K/ps, with its pressure corrected to DFT's, to 45% of their starting temperature, and then to 300 K in a few ps. VASP, in r²SCAN at one k-point, without spin, then relaxed each glass's atoms and volume at 0 K. So fast a quench leaves more disorder than a real glass has, and the composition may really crystallise or unmix.", "cell": "Number 5 of 6. One cell's values scatter about the glass's.", "atoms_in_the_cell": {"B": 15, "Ni": 66, "P": 11, "Si": 8}, "structure": {"method": "A learned potential's quench, relaxed in r²SCAN by VASP.", "cubic_cell_side_angstrom": 10.073, "positions_angstrom": {"B": [[7.32, 0.42, 2.08], [5.88, 6.94, 9.57], [6.47, 9.47, 0.95], [5.16, 7.76, 7.86], [5.14, 0.38, 10.0], [1.4, 4.99, 2.31], [6.86, 9.28, 4.9], [1.99, 3.51, 7.58], [6.15, 0.57, 3.67], [7.93, 9.07, 8.2], [7.86, 0.38, 5.9], [3.77, 2.18, 1.93], [2.92, 3.4, 9.23], [3.65, 0.85, 9.28], [2.0, 0.04, 8.88]], "Ni": [[7.23, 5.5, 9.55], [4.55, 2.5, 0.14], [9.81, 0.69, 5.74], [6.98, 5.0, 3.07], [5.96, 1.11, 5.61], [8.85, 5.49, 1.53], [5.07, 0.57, 1.94], [9.07, 8.79, 2.23], [8.22, 0.37, 3.9], [8.63, 8.63, 6.25], [2.71, 1.62, 7.83], [4.28, 1.66, 3.88], [7.0, 7.11, 4.93], [3.8, 9.29, 7.92], [9.84, 9.74, 8.19], [0.66, 0.03, 0.39], [2.68, 7.29, 1.6], [7.76, 1.07, 7.79], [8.28, 9.67, 0.02], [6.27, 9.18, 6.79], [4.81, 5.01, 9.71], [6.84, 1.5, 0.34], [2.27, 1.84, 0.45], [8.51, 3.76, 7.43], [6.19, 5.1, 6.82], [0.96, 5.84, 0.5], [6.78, 2.34, 2.81], [9.24, 7.47, 9.36], [1.61, 8.18, 9.11], [3.19, 9.56, 0.51], [1.39, 9.17, 2.53], [0.42, 3.47, 1.6], [2.67, 4.86, 6.13], [8.49, 3.47, 0.12], [9.99, 2.28, 3.81], [6.69, 8.73, 2.93], [2.47, 7.2, 6.95], [9.42, 6.68, 4.95], [0.7, 4.59, 4.26], [6.12, 8.96, 9.15], [2.34, 5.25, 8.61], [2.59, 8.23, 4.64], [2.94, 5.5, 3.55], [4.74, 3.93, 2.52], [4.23, 3.61, 7.64], [2.07, 2.53, 5.69], [2.33, 2.97, 3.02], [1.68, 9.6, 6.69], [0.4, 2.0, 7.54], [4.85, 9.32, 4.59], [7.33, 7.46, 0.89], [6.46, 3.34, 8.83], [0.33, 5.3, 6.91], [3.85, 7.2, 9.26], [5.24, 1.24, 8.04], [1.96, 0.58, 4.31], [0.82, 3.53, 9.28], [0.58, 6.76, 2.91], [2.83, 4.29, 0.98], [4.78, 7.16, 3.34], [7.18, 7.22, 7.87], [5.0, 8.07, 1.11], [8.01, 2.38, 5.33], [4.73, 7.29, 5.98], [8.98, 1.47, 1.7], [5.84, 3.44, 4.82]], "P": [[6.43, 2.84, 6.82], [8.23, 5.89, 6.57], [1.51, 6.43, 5.09], [4.18, 5.83, 7.55], [3.67, 3.64, 4.64], [0.57, 7.92, 0.94], [4.32, 5.91, 1.57], [9.97, 3.17, 5.81], [8.61, 3.54, 2.67], [1.09, 1.25, 2.25], [8.17, 6.94, 3.04]], "Si": [[3.67, 0.58, 6.01], [0.29, 8.97, 4.52], [9.44, 5.24, 9.09], [5.32, 5.53, 4.65], [9.32, 1.59, 9.46], [6.43, 3.86, 0.99], [3.58, 9.16, 2.78], [0.31, 7.65, 7.32]]}}, "density": {"method": "The volume that VASP's r²SCAN gave after the learned potential's quench.", "known_error": "Against 31 measured amorphous metals it was 3% high on average, and its root-mean-square error in a change was 9%.", "g_per_cm3": 7.48}, "resistivity": {"method": "Calculated by the Kubo–Greenwood formula, in r²SCAN without spin, by our plane-wave PAW DFT code, at 500 eV on a shifted 3×3×3 mesh. The formula's delta function is broadened to a half-width of 0.1 eV at 1/e of its height. The conductivity is averaged over the axes. The structure is VASP's relaxed one, with no thermal motion, so the temperature enters only by the Fermi function. Spin–orbit coupling, localisation beyond the cell, and a real sample's impurities, voids and surfaces are left out.", "known_error": "It narrowly missed our bar on 93 measured amorphous metals with under 40% of Mn, Fe and Co. It was about 10% low on average, and the root-mean-square error of the logarithm was 26% (32% among films), against 53% for one constant. By a split made afterwards, the 71 that are based on transition metals give 21% against 28%, with 83% of clearly different pairs in the right order, where our bar is 85%. All ten that measure over 300 µΩ cm came out at 0.4 to 0.7 of that. Only one of the 93 held nitrogen, and none was a boride or phosphide of an early transition metal.", "at_300_k_microohm_cm": 150.0, "at_other_broadenings_microohm_cm": {"0.05 eV": 159.0, "0.2 eV": 152.0, "0.4 eV": 157.0}, "notes_on_the_results": {"cautions": ["Among the checked alloys that were calculated at 100 to 200 µΩ cm, one constant did as well as this method (22%), so a small difference from another such alloy may not be real."]}}, "density_of_states": {"method": "Our sums over the same levels, in r²SCAN without spin, by our plane-wave PAW DFT code, each broadened by exp(−x²/s²) with s = 0.15 eV, and counting both spins.", "known_error": "It wasn't checked against measurements. A measured Sommerfeld coefficient is larger than the bare one, by the electrons' coupling to vibrations and spins.", "at_the_fermi_level_per_ev_and_atom": 0.46}, "run_times": ["r²SCAN ground state and Kubo–Greenwood sums in our DFT code (100 atoms): 152 s on 16 vCPUs (AMD EPYC)."]}